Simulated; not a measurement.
{"formula": "Tl6SeI4", "space_group": "P4/mnc", "property": "relaxed structure and ground state", "method": {"name": "HSEsol", "program": "dft", "in_general": "The crystal is relaxed with density functional theory in a plane-wave PAW code, using HSEsol, a hybrid of PBEsol with a quarter of exact exchange at short range, with spin. DFT starts from a learned potential's guess (PET-MAD or PET-OMat) where that lies near the starting structure, and from the starting structure too where the guess goes far. A few collinear magnetic orders are tried wherever a moment survives, and the relaxation keeps the starting symmetry unless such an order lowers it. All this is at 0 K, for perfectly ordered crystals, without zero-point energy, spin–orbit coupling, a Hubbard U or long-range dispersion forces. Here r²SCAN relaxes each crystal first and searches its magnetic orders. HSEsol then relaxes it again on a coarser k-mesh, and its energy is corrected to the usual mesh by the change that r²SCAN shows between the two. In HSE06, where we tested it, that leaves an error of about 2 meV per atom in an insulator, and up to 20 in a metal. Where both functionals give a crystal no moments and a gap of over 0.15 eV, and r²SCAN shows that the coarser mesh displaces its structure, that is corrected in the same way.", "caveats": ["Spin–orbit coupling, which is left out, may narrow this gap. In our tests on 202 insulators with thallium, pooled over methods from PBE and r²SCAN to hybrids and G₀W₀, it took 0.15 eV off the gap in the median, and up to 1.0.", "HSEsol keeps HSE06's screening length, which HSE06's authors chose partly by its agreement with 13 solids' measured band gaps, and this crystal may have been among them."]}, "structure": {"cell": {"a": 9.118, "c": 9.684}, "sites": [["Tl", "4e", 0, 0, 0.3047], ["Tl", "8h", 0.1041, 0.3158, 0], ["Se", "2a", 0, 0, 0], ["I", "8g", 0.1664, 0.6664, 0.25]], "relaxed_in": "HSEsol", "starting_structure": "a measured one from the Crystallography Open Database", "before_relaxation": {"space_group": "P4/mnc", "cell": {"a": 9.178, "c": 9.675}, "sites": [["Tl", "4e", 0, 0, 0.3054], ["Tl", "8h", 0.1095, 0.317, 0], ["Se", "2a", 0, 0, 0], ["I", "8g", 0.163, 0.663, 0.25]]}}, "values": {"volume_Å3_per_atom": 36.59, "density_g_per_cm3": 7.48, "formation_energy_eV_per_atom": -0.604, "band_gap_eV": 1.83, "least_direct_gap_eV": 1.83, "magnetic_order": "none"}, "measured": ["Measured at an unlisted temperature: a = 9.178 Å and c = 9.675 Å (Johnsen et al., Journal of the American Chemical Society, 2011; COD 4106340). The relaxed volume is 1.2% smaller. In the measured cell, the relaxed fractional coordinates put every atom within 0.06 Å of its measured place."], "notes_on_the_results": {"notes": ["Relaxed Tl₆SeI₄: space group P4/mnc, 22 atoms in the primitive cell, 36.59 Å³ per atom, 7.48 g/cm³", "Neighbours: Tl1 has 1 Se at 2.95 Å, 4 I at 3.44 Å and 1 Tl at 3.78 Å. Tl2 has 1 Se at 3.03 Å, 6 I (2 at 3.46, 2 at 3.48 and 2 at 4.05 Å) and 1 Tl at 3.86 Å. Se has 6 Tl (2 at 2.95 and 4 at 3.03 Å). I has 8 Tl (6 at 3.44 to 3.48 and 2 at 4.05 Å).", "Formation energy: −0.604 eV per atom, from hcp Tl (space group P6_3/mmc), trigonal Se (space group P3_121) and solid I₂ (space group Cmce).", "Magnetism: no moments.", "r²SCAN had relaxed the crystal to 39.05 Å³ per atom.", "Band gap (HSEsol): 1.83 eV, direct, at Γ. Spin–orbit coupling, which is left out, may narrow this gap. In our tests on 202 insulators with thallium, pooled over methods from PBE and r²SCAN to hybrids and G₀W₀, it took 0.15 eV off the gap in the median, and up to 1.0. On this structure r²SCAN's gap is 1.73 eV, and direct."]}, "run_times": {"this_calculation": ["r²SCAN single point, 5 runs (22 atoms): from 11 s (8 k-points) to 53 s (3×3×3 k-mesh, spin-polarised) on 4 vCPUs (AMD EPYC), summing to 2.0 min.", "r²SCAN relaxation, 3 runs (22 atoms): from 10 s (54 k-points, 2 steps) to 33 s (54 k-points, 5 steps) on 16 vCPUs (AMD EPYC), summing to 56 s.", "r²SCAN relaxation (22 atoms, 8 k-points, 5 steps): 24 s on 4 vCPUs (AMD EPYC).", "HSEsol relaxation (22 atoms, 8 k-points, 6 steps): 8.0 min on 32 vCPUs (Intel Xeon).", "HSEsol single point, 2 runs (22 atoms): 56 s (8 k-points) and 1.8 min (3×3×3 k-mesh) on 32 vCPUs.", "r²SCAN single point with band energies (22 atoms, 3×3×3 k-mesh, bands at 52 k-points): 17 s on 16 vCPUs (AMD EPYC).", "r²SCAN single point with band energies (22 atoms, 3×3×3 k-mesh, bands at 5 k-points): 31 s on 4 vCPUs (AMD EPYC).", "Together these used 6.2 vCPU-hours."]}}